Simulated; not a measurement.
{"material": "ScPd on AlGaN₂(0001)", "family": "contacts to nitride semiconductors", "design": {"semiconductor": "AlGaN2", "face": "(0001)", "contact": "ScPd"}, "name": "ScPd on AlGaN₂(0001)", "semiconductor": "AlGaN2", "semiconductor_face": "(0001)", "contact": "ScPd", "contact_structure": "relaxed from COD 1523179", "contact_space_group": "Pm-3m", "spin": "none, so any magnetic order is left out", "terminating_element": null, "segregated_element": null, "method": "Periodic cells of alternating semiconductor and contact, each with two interfaces and its own orientation of the contact, which takes the strain. The learned potential PET-MAD chose each cell's endings and arrangement. Our DFT code then relaxed all but the semiconductor's middle in r²SCAN (PAW, 480 eV). A barrier joins r²SCAN's Fermi level to the bulk's HSE06 band edges through the electrostatic potential in that middle, with spin–orbit coupling in the valence edge. It is the named face's, and the interface energy is the mean of that face's and the opposite one's. The interface energy is against the bulk semiconductor and the strained contact, whose strain energy is the learned potential's, at the chemical potentials given, which are in the middle of any range that is left free, and against the pure element for any added atoms. That with no reservoir has each cell at the potentials that favour it least, of those that the two crystals allow with the difference between the two mixed elements held as given. A relaxation has settled once its forces are under 0.12 eV/Å and the next step promises under 0.03 eV, or once they are under 0.35 eV/Å and two steps have gained under 0.03 eV.", "check_against_measurements": {"summary": "This method failed its comparison with measurements on such contacts. Against published electron barriers of 13 contacts on GaN and AlN, it was 1.16 eV off (root mean square), though studies of n-type and p-type layers differ by more than that among themselves. Within one study, the difference between two contacts was 1.00 eV off, which is worse than the 0.42 eV of predicting none. AlGaN₂, BN, most compounds and interface energies are unchecked. That comparison came before the search was made to favour stoichiometric faces, and a rerun of most of its cases was still worse than predicting none. The calculated gaps of GaN and AlN are 3.15 and 5.61 eV, against a measured 3.43 (Liu et al., MRS Proceedings) and 6.02 (Physical Review B 82, 075208, 2010). So these values are this method's, and aren't known to be a real contact's.", "properties": {}}, "notes": ["across this face the ordered alloy is a stack of pure planes, and each face is tried with only three of its four endings, so which parent compound's layer the contact meets, and a surplus of up to a plane, needn't be a preference", "on this polar face the barrier is rough, as the potential's slope in the semiconductor's middle is followed in a straight line to the face", "every interface is clean and at 0 K; the search lets the outer 3 to 4 Å of each crystal mix, which for a reactive metal can take up most or all of the contact, as that may be only 11 Å thick", "the search is short and can miss the lowest arrangement, and the barriers have no image lowering or band bending", "the k-mesh is shifted to leave out the zone's centre, so states at a band's very edge aren't sampled; a negative barrier means that the Fermi level lies in the band, and its size is rough", "VASP supplied the band edges' small steps from the k-mesh to the true extrema, and the spin–orbit shift", "the two mixed elements' chemical potentials differ as the energies of formation of AlN and GaN do, or as nearly as the contact allows", "in choosing the cells, any more or less N than a stoichiometric face has was priced at whichever end of the semiconductor's range of chemical potentials favours it least", "AlGaN₂ is an ordered crystal, which stands for the alloy with equal parts", "the search could add or remove outer atoms, so the element that meets the contact needn't be the one that usually ends this face"], "caution": "Some of these results are doubtful; see the notes after them.", "electron_barrier_eV": 2.27, "hole_barrier_eV": 1.91, "hse06_band_gap_eV": 4.18, "interface_energy_J_per_m2": 0.25, "interface_energy_with_no_reservoir_J_per_m2": 0.75, "values_are": "means over the cells", "cells_without_a_result": 0, "barrier_standard_error_eV": 0.16, "barrier_standard_error_is": "from the 0.27 eV by which such a contact's cells usually scatter", "chemical_potentials_against_the_elements_eV": {"Al": -2.6, "Ga": -0.65, "N": -0.65, "Sc": -0.93, "Pd": -0.93}, "cells": [{"contact_face": "(111)", "contact_strains_percent": [3.2, 3.2], "area_angstrom2": 60.0, "formula": "Al28Ga33N64Pd18Sc22", "electron_barrier_eV": 2.35, "hole_barrier_eV": 1.83, "interface_energy_J_per_m2": 0.12, "rough_electron_barrier_at_the_opposite_face_eV": 0.99, "k_mesh": [4, 4, 1], "largest_force_eV_per_angstrom": 0.041, "relaxation_settled": true, "thickest_mixed_layer_angstrom": 2.1, "contact_atoms": 40, "contact_atoms_over_3.6_angstrom_from_the_semiconductors": 20, "structure_from_the_learned_potential": {"lattice_angstrom": [[-1.573, 8.172, 0.0], [-6.291, -5.448, 0.0], [0.734, -0.839, 35.747]], "species": ["Pd", "Pd", "Pd", "Sc", "Sc", "Sc", "Pd", "Pd", "Pd", "N", "Sc", "Sc", "Sc", "Sc", "N", "N", "N", "N", "N", "N", "N", "Ga", "Ga", "Ga", "Ga", "Ga", "Ga", "Ga", "N", "N", "N", "N", "N", "N", "N", "Al", "Al", "Al", "Al", "Al", "Al", "Al", "N", "N", "N", "N", "N", "N", "N", "Ga", "Ga", "Ga", "Ga", "Ga", "Ga", "Ga", "N", "N", "N", "N", "N", "N", "N", "Al", "Al", "Al", "Al", "Al", "Al", "Al", "N", "N", "N", "N", "N", "N", "N", "Ga", "Ga", "Ga", "Ga", "Ga", "Ga", "Ga", "N", "N", "N", "N", "N", "N", "N", "Al", "Al", "Al", "Al", "Al", "Al", "Al", "N", "N", "N", "N", "N", "N", "N", "Ga", "Ga", "Ga", "Ga", "Ga", "Ga", "Ga", "N", "N", "N", "N", "N", "N", "N", "Al", "Al", "Al", "Al", "Al", "Al", "Al", "N", "N", "N", "N", "N", "N", "N", "Ga", "Ga", "Ga", "Ga", "Sc", "Sc", "Sc", "Ga", "Pd", "Pd", "Pd", "Sc", "Sc", "Sc", "Pd", "Pd", "Pd", "Sc", "Sc", "Sc", "Pd", "Pd", "Pd", "Sc", "Sc", "Sc", "Pd", "Pd", "Pd", "Sc", "Sc", "Sc"], "cartesian_positions_angstrom": [[-5.418, 3.528, -15.625], [-2.167, -0.209, -15.644], [-6.858, -1.152, -15.263], [-7.529, 1.594, -14.824], [-4.321, -2.104, -14.566], [-2.621, 2.708, -14.592], [-6.348, -4.037, -13.949], [-3.363, 5.432, -13.907], [-5.36, 0.391, -13.584], [-3.706, 1.784, -13.182], [-5.082, 3.124, -12.602], [-2.547, 0.287, -12.593], [-6.321, -2.002, -11.963], [-1.624, 6.331, -11.802], [-4.796, -2.698, -10.647], [-6.364, -0.063, -10.642], [-1.49, 2.71, -10.587], [-4.744, 2.798, -10.534], [-3.113, 0.026, -10.549], [-1.574, 8.044, -10.564], [-3.092, 5.484, -10.523], [-3.138, 1.875, -9.944], [-4.734, 4.63, -9.921], [-4.686, -0.869, -9.9], [-6.275, -3.759, -9.844], [-6.222, 1.812, -9.813], [-1.622, 4.461, -9.736], [-1.624, -0.893, -9.742], [-3.14, 1.832, -7.956], [-4.724, 4.566, -7.948], [-4.722, -0.901, -7.947], [-6.282, -3.662, -7.912], [-6.28, 1.799, -7.898], [-1.575, 4.526, -7.846], [-1.58, -0.902, -7.844], [-4.703, 2.743, -7.338], [-4.718, -2.72, -7.33], [-3.162, 0.026, -7.315], [-1.572, 2.694, -7.302], [-6.281, -0.01, -7.295], [-3.164, 5.446, -7.285], [-7.853, 2.712, -7.282], [-4.721, -2.72, -5.45], [-6.288, -0.002, -5.429], [-3.155, 0.007, -5.44], [-4.717, 2.73, -5.455], [0.005, -0.003, -5.42], [-1.572, 2.715, -5.432], [-3.151, 5.446, -5.42], [-6.287, -3.631, -4.748], [-1.574, 4.537, -4.749], [-4.717, -0.91, -4.748], [-6.282, 1.816, -4.749], [-1.578, -0.904, -4.75], [-3.15, 1.82, -4.75], [-4.726, 4.54, -4.75], [-6.291, -3.632, -2.798], [-1.573, 4.54, -2.798], [-4.718, -0.908, -2.798], [-6.291, 1.816, -2.798], [-1.573, -0.908, -2.798], [-3.145, 1.816, -2.798], [-4.718, 4.54, -2.798], [-4.718, -2.724, -2.226], [-6.291, 0.0, -2.226], [-3.145, 0.0, -2.226], [-4.718, 2.724, -2.226], [0.0, 0.0, -2.226], [-1.573, 2.724, -2.226], [-3.145, 5.448, -2.226], [-4.718, -2.724, -0.334], [-6.291, 0.0, -0.334], [-3.145, 0.0, -0.334], [-4.718, 2.724, -0.334], [0.0, 0.0, -0.334], [-1.573, 2.724, -0.334], [-3.145, 5.448, -0.334], [-6.291, -3.632, 0.334], [-1.573, 4.54, 0.334], [-4.718, -0.908, 0.334], [-6.291, 1.816, 0.334], [-1.573, -0.908, 0.334], [-3.145, 1.816, 0.334], [-4.718, 4.54, 0.334], [-6.291, -3.632, 2.3], [-1.573, 4.54, 2.3], [-4.718, -0.908, 2.3], [-6.291, 1.816, 2.3], [-1.573, -0.908, 2.3], [-3.145, 1.816, 2.3], [-4.718, 4.54, 2.3], [-4.718, -2.724, 2.872], [-6.291, 0.0, 2.872], [-3.145, 0.0, 2.872], [-4.718, 2.724, 2.872], [0.0, 0.0, 2.872], [-1.573, 2.724, 2.872], [-3.145, 5.448, 2.872], [-4.717, -2.726, 4.772], [-6.286, 0.004, 4.771], [-3.141, 0.002, 4.77], [-4.716, 2.724, 4.768], [-0.007, -0.004, 4.765], [-1.582, 2.721, 4.773], [-3.15, 5.458, 4.765], [-6.294, -3.638, 5.416], [-1.579, 4.546, 5.409], [-4.708, -0.905, 5.425], [-6.293, 1.829, 5.425], [-1.575, -0.905, 5.448], [-3.155, 1.809, 5.444], [-4.709, 4.538, 5.428], [-1.578, 4.551, 7.364], [-6.297, -3.647, 7.378], [-6.294, 1.838, 7.389], [-4.701, 4.536, 7.393], [-4.702, -0.906, 7.397], [-1.574, -0.91, 7.426], [-3.161, 1.804, 7.43], [-1.573, 2.735, 7.908], [-6.29, 0.014, 7.899], [-4.716, -2.738, 7.914], [-3.141, 5.448, 7.99], [-1.578, 8.167, 7.995], [-4.731, 2.734, 7.993], [-3.135, -0.011, 8.043], [-6.314, 0.052, 9.759], [-1.535, 2.776, 9.779], [-4.727, -2.787, 9.782], [-3.14, 5.41, 9.913], [-0.006, -0.004, 9.928], [-4.777, 2.758, 9.921], [-3.103, -0.033, 9.97], [-6.309, -3.62, 10.466], [-1.514, 4.564, 10.488], [-4.759, 4.567, 10.592], [-6.303, 1.788, 10.577], [-4.789, -0.964, 10.665], [-3.11, 1.874, 10.698], [-1.534, -0.969, 10.953], [-6.548, -2.202, 12.704], [-6.773, 0.472, 12.82], [-3.778, -2.686, 13.001], [-1.913, 1.336, 13.088], [-7.076, 3.318, 13.455], [-2.781, 4.41, 13.543], [-4.124, -0.076, 13.873], [-1.467, -1.109, 14.516], [-4.6, 2.609, 14.725], [-6.033, -1.813, 15.046], [-6.806, 0.795, 15.515], [-1.916, 1.793, 15.635], [-3.597, -2.882, 15.689], [-4.169, -0.111, 16.676], [-5.677, -4.706, 16.317], [-2.518, 4.485, 16.361], [-1.528, -0.979, 17.344], [-4.64, 2.568, 17.407], [-6.224, -1.845, 17.673], [-6.763, 0.904, 18.259], [-2.166, 1.63, 18.413], [-3.582, -2.702, 18.475], [-4.059, -0.105, 19.502], [-5.713, -4.613, 19.179], [-2.621, 4.433, 19.199]]}, "structure_relaxed_in_r2scan": {"lattice_angstrom": [[-1.573, 8.172, 0.0], [-6.291, -5.448, 0.0], [0.766, -0.873, 35.695]], "species": ["Pd", "Pd", "Pd", "Sc", "Sc", "Sc", "Pd", "Pd", "Pd", "N", "Sc", "Sc", "Sc", "Sc", "N", "N", "N", "N", "N", "N", "N", "Ga", "Ga", "Ga", "Ga", "Ga", "Ga", "Ga", "N", "N", "N", "N", "N", "N", "N", "Al", "Al", "Al", "Al", "Al", "Al", "Al", "N", "N", "N", "N", "N", "N", "N", "Ga", "Ga", "Ga", "Ga", "Ga", "Ga", "Ga", "N", "N", "N", "N", "N", "N", "N", "Al", "Al", "Al", "Al", "Al", "Al", "Al", "N", "N", "N", "N", "N", "N", "N", "Ga", "Ga", "Ga", "Ga", "Ga", "Ga", "Ga", "N", "N", "N", "N", "N", "N", "N", "Al", "Al", "Al", "Al", "Al", "Al", "Al", "N", "N", "N", "N", "N", "N", "N", "Ga", "Ga", "Ga", "Ga", "Ga", "Ga", "Ga", "N", "N", "N", "N", "N", "N", "N", "Al", "Al", "Al", "Al", "Al", "Al", "Al", "N", "N", "N", "N", "N", "N", "N", "Ga", "Ga", "Ga", "Ga", "Sc", "Sc", "Sc", "Ga", "Pd", "Pd", "Pd", "Sc", "Sc", "Sc", "Pd", "Pd", "Pd", "Sc", "Sc", "Sc", "Pd", "Pd", "Pd", "Sc", "Sc", "Sc", "Pd", "Pd", "Pd", "Sc", "Sc", "Sc"], "cartesian_positions_angstrom": [[-5.442, 3.507, -15.599], [-2.203, -0.216, -15.605], [-6.848, -1.162, -15.159], [-7.564, 1.592, -14.801], [-4.308, -2.104, -14.571], [-2.628, 2.715, -14.568], [-6.312, -4.048, -13.884], [-3.378, 5.416, -13.88], [-5.306, 0.406, -13.566], [-3.697, 1.782, -13.141], [-5.097, 3.135, -12.631], [-2.536, 0.261, -12.614], [-6.306, -2.042, -12.008], [-1.598, 6.344, -11.818], [-4.798, -2.705, -10.612], [-6.368, -0.056, -10.599], [-1.486, 2.716, -10.564], [-4.75, 2.793, -10.528], [-3.114, 0.023, -10.543], [-1.583, 8.043, -10.52], [-3.09, 5.484, -10.492], [-3.14, 1.875, -9.975], [-4.731, 4.626, -9.933], [-4.696, -0.871, -9.916], [-6.278, -3.756, -9.841], [-6.226, 1.812, -9.814], [-1.617, 4.465, -9.743], [-1.628, -0.899, -9.742], [-3.141, 1.832, -7.946], [-4.723, 4.565, -7.932], [-4.722, -0.899, -7.935], [-6.283, -3.66, -7.893], [-6.28, 1.8, -7.882], [-1.574, 4.527, -7.832], [-1.582, -0.902, -7.826], [-4.701, 2.743, -7.345], [-4.716, -2.718, -7.338], [-3.163, 0.028, -7.321], [-1.574, 2.695, -7.309], [-6.281, -0.01, -7.3], [-3.163, 5.444, -7.293], [-7.854, 2.711, -7.289], [-4.72, -2.72, -5.441], [-6.288, -0.003, -5.419], [-3.154, 0.007, -5.43], [-4.715, 2.731, -5.445], [0.007, -0.004, -5.411], [-1.571, 2.714, -5.423], [-3.149, 5.446, -5.411], [-6.286, -3.632, -4.753], [-1.573, 4.535, -4.755], [-4.716, -0.91, -4.752], [-6.28, 1.815, -4.754], [-1.578, -0.905, -4.755], [-3.15, 1.82, -4.754], [-4.724, 4.54, -4.755], [-6.291, -3.632, -2.798], [-1.573, 4.54, -2.798], [-4.718, -0.908, -2.798], [-6.291, 1.816, -2.798], [-1.573, -0.908, -2.798], [-3.145, 1.816, -2.798], [-4.718, 4.54, -2.798], [-4.718, -2.724, -2.226], [-6.291, 0.0, -2.226], [-3.145, 0.0, -2.226], [-4.718, 2.724, -2.226], [0.0, 0.0, -2.226], [-1.573, 2.724, -2.226], [-3.145, 5.448, -2.226], [-4.718, -2.724, -0.334], [-6.291, 0.0, -0.334], [-3.145, 0.0, -0.334], [-4.718, 2.724, -0.334], [0.0, 0.0, -0.334], [-1.573, 2.724, -0.334], [-3.145, 5.448, -0.334], [-6.291, -3.632, 0.334], [-1.573, 4.54, 0.334], [-4.718, -0.908, 0.334], [-6.291, 1.816, 0.334], [-1.573, -0.908, 0.334], [-3.145, 1.816, 0.334], [-4.718, 4.54, 0.334], [-6.291, -3.632, 2.3], [-1.573, 4.54, 2.3], [-4.718, -0.908, 2.3], [-6.291, 1.816, 2.3], [-1.573, -0.908, 2.3], [-3.145, 1.816, 2.3], [-4.718, 4.54, 2.3], [-4.718, -2.724, 2.872], [-6.291, 0.0, 2.872], [-3.145, 0.0, 2.872], [-4.718, 2.724, 2.872], [0.0, 0.0, 2.872], [-1.573, 2.724, 2.872], [-3.145, 5.448, 2.872], [-4.716, -2.725, 4.763], [-6.286, 0.004, 4.762], [-3.14, 0.003, 4.762], [-4.715, 2.723, 4.758], [-0.005, -0.005, 4.757], [-1.582, 2.72, 4.762], [-3.149, 5.456, 4.756], [-6.296, -3.638, 5.419], [-1.579, 4.544, 5.412], [-4.708, -0.905, 5.429], [-6.291, 1.827, 5.427], [-1.575, -0.906, 5.448], [-3.155, 1.81, 5.45], [-4.71, 4.537, 5.429], [-1.58, 4.548, 7.356], [-6.299, -3.642, 7.368], [-6.293, 1.836, 7.38], [-4.704, 4.536, 7.382], [-4.705, -0.905, 7.388], [-1.574, -0.909, 7.413], [-3.162, 1.811, 7.42], [-1.573, 2.736, 7.929], [-6.296, 0.011, 7.906], [-4.715, -2.739, 7.919], [-3.142, 5.444, 7.99], [-1.575, 8.171, 7.99], [-4.734, 2.736, 8.008], [-3.136, -0.005, 8.037], [-6.325, 0.04, 9.754], [-1.539, 2.765, 9.79], [-4.72, -2.788, 9.772], [-3.141, 5.411, 9.887], [-0.003, 0.0, 9.896], [-4.781, 2.757, 9.92], [-3.112, -0.016, 9.949], [-6.296, -3.625, 10.503], [-1.528, 4.559, 10.545], [-4.751, 4.572, 10.643], [-6.314, 1.783, 10.6], [-4.796, -0.966, 10.645], [-3.118, 1.883, 10.726], [-1.529, -0.961, 10.898], [-6.6, -2.184, 12.701], [-6.762, 0.474, 12.828], [-3.84, -2.762, 13.004], [-1.888, 1.318, 13.103], [-7.078, 3.316, 13.489], [-2.811, 4.456, 13.534], [-4.114, -0.1, 13.867], [-1.453, -1.12, 14.544], [-4.601, 2.603, 14.721], [-5.972, -1.869, 15.019], [-6.791, 0.788, 15.517], [-1.946, 1.774, 15.628], [-3.553, -2.876, 15.699], [-4.134, -0.145, 16.625], [-5.643, -4.646, 16.358], [-2.456, 4.462, 16.342], [-1.507, -0.985, 17.358], [-4.635, 2.568, 17.402], [-6.236, -1.873, 17.651], [-6.756, 0.898, 18.237], [-2.168, 1.643, 18.394], [-3.614, -2.72, 18.458], [-4.061, -0.137, 19.469], [-5.711, -4.628, 19.188], [-2.609, 4.403, 19.166]]}}, {"contact_face": "(111)", "contact_strains_percent": [3.2, 3.2], "area_angstrom2": 60.0, "formula": "Al28Ga34N63Pd18Sc20", "electron_barrier_eV": 2.21, "hole_barrier_eV": 1.97, "interface_energy_J_per_m2": 0.39, "rough_electron_barrier_at_the_opposite_face_eV": 1.17, "k_mesh": [4, 4, 1], "largest_force_eV_per_angstrom": 0.039, "relaxation_settled": true, "thickest_mixed_layer_angstrom": 2.1, "contact_atoms": 38, "contact_atoms_over_3.6_angstrom_from_the_semiconductors": 20, "structure_from_the_learned_potential": {"lattice_angstrom": [[-1.573, 8.172, 0.0], [-6.291, -5.448, 0.0], [-0.304, -3.428, 35.161]], "species": ["Pd", "Pd", "Pd", "Sc", "Sc", "Sc", "Pd", "Pd", "Pd", "Sc", "Sc", "N", "N", "N", "N", "N", "N", "Sc", "Ga", "Ga", "N", "Ga", "Ga", "Ga", "Ga", "Al", "N", "N", "N", "N", "N", "N", "N", "Al", "Al", "Al", "Al", "Al", "Al", "N", "N", "N", "N", "N", "N", "N", "Ga", "Ga", "Ga", "Ga", "Ga", "Ga", "Ga", "N", "N", "N", "N", "N", "N", "N", "Al", "Al", "Al", "Al", "Al", "Al", "Al", "N", "N", "N", "N", "N", "N", "N", "Ga", "Ga", "Ga", "Ga", "Ga", "Ga", "Ga", "N", "N", "N", "N", "N", "N", "N", "Al", "Al", "Al", "Al", "Al", "Al", "Al", "N", "N", "N", "N", "N", "N", "N", "Ga", "Ga", "Ga", "Ga", "Ga", "Ga", "Ga", "Al", "N", "N", "N", "N", "Al", "N", "N", "N", "Al", "Al", "Al", "Al", "Al", "N", "N", "N", "N", "Ga", "N", "Ga", "Sc", "N", "Ga", "Ga", "Ga", "N", "Sc", "Ga", "Ga", "Sc", "Pd", "Pd", "Pd", "Sc", "Sc", "Pd", "Pd", "Pd", "Sc", "Sc", "Sc", "Pd", "Pd", "Pd", "Sc", "Sc", "Sc", "Pd", "Pd", "Pd", "Sc", "Sc", "Sc"], "cartesian_positions_angstrom": [[-4.559, 2.784, -14.88], [-6.08, -1.787, -14.752], [-1.455, -0.73, -14.761], [-4.151, 0.245, -13.777], [-5.467, -4.649, -13.825], [-3.385, 3.811, -12.194], [-1.775, 1.758, -13.245], [-3.772, -2.538, -13.183], [-7.053, 0.62, -13.422], [-1.546, -0.886, -12.044], [-6.229, -1.844, -11.901], [-6.252, -0.173, -10.661], [-0.185, -0.027, -10.627], [-1.557, 2.813, -10.672], [-4.806, -2.737, -10.563], [-3.148, 5.505, -10.608], [-3.057, -0.075, -10.556], [-6.24, 1.815, -10.185], [-3.081, 1.78, -9.97], [-4.77, 4.601, -9.884], [-4.52, 2.86, -10.75], [-1.592, 4.598, -9.818], [-4.636, -0.908, -9.836], [-6.348, -3.714, -9.86], [-1.585, -0.922, -9.576], [-4.723, 2.714, -7.364], [-6.285, 1.82, -7.975], [-4.724, 4.552, -7.935], [-3.135, 1.813, -7.977], [-1.583, 4.55, -7.896], [-4.707, -0.901, -7.897], [-6.308, -3.645, -7.918], [-1.568, -0.919, -7.735], [-6.286, 0.028, -7.331], [-1.582, 2.719, -7.326], [-4.73, -2.721, -7.323], [-3.158, 5.413, -7.253], [-3.166, 0.029, -7.272], [-7.808, 2.721, -7.28], [-4.723, -2.724, -5.445], [-6.294, 0.002, -5.446], [-3.156, 0.015, -5.41], [-4.715, 2.726, -5.469], [0.012, 0.003, -5.414], [-1.575, 2.725, -5.448], [-3.152, 5.438, -5.4], [-6.294, -3.628, -4.75], [-1.565, 4.538, -4.749], [-4.726, -0.908, -4.752], [-6.279, 1.815, -4.754], [-1.573, -0.901, -4.748], [-3.149, 1.832, -4.748], [-4.732, 4.53, -4.748], [-6.291, -3.632, -2.798], [-1.573, 4.54, -2.798], [-4.718, -0.908, -2.798], [-6.291, 1.816, -2.798], [-1.573, -0.908, -2.798], [-3.145, 1.816, -2.798], [-4.718, 4.54, -2.798], [-4.718, -2.724, -2.226], [-6.291, 0.0, -2.226], [-3.145, 0.0, -2.226], [-4.718, 2.724, -2.226], [0.0, 0.0, -2.226], [-1.573, 2.724, -2.226], [-3.145, 5.448, -2.226], [-4.718, -2.724, -0.334], [-6.291, 0.0, -0.334], [-3.145, 0.0, -0.334], [-4.718, 2.724, -0.334], [0.0, 0.0, -0.334], [-1.573, 2.724, -0.334], [-3.145, 5.448, -0.334], [-6.291, -3.632, 0.334], [-1.573, 4.54, 0.334], [-4.718, -0.908, 0.334], [-6.291, 1.816, 0.334], [-1.573, -0.908, 0.334], [-3.145, 1.816, 0.334], [-4.718, 4.54, 0.334], [-6.291, -3.632, 2.3], [-1.573, 4.54, 2.3], [-4.718, -0.908, 2.3], [-6.291, 1.816, 2.3], [-1.573, -0.908, 2.3], [-3.145, 1.816, 2.3], [-4.718, 4.54, 2.3], [-4.718, -2.724, 2.872], [-6.291, 0.0, 2.872], [-3.145, 0.0, 2.872], [-4.718, 2.724, 2.872], [0.0, 0.0, 2.872], [-1.573, 2.724, 2.872], [-3.145, 5.448, 2.872], [-4.717, -2.721, 4.768], [-6.289, -0.0, 4.768], [-3.148, 0.006, 4.769], [-4.715, 2.723, 4.77], [-0.001, 0.002, 4.773], [-1.578, 2.723, 4.771], [-3.15, 5.45, 4.773], [-6.291, -3.625, 5.419], [-1.572, 4.542, 5.42], [-4.714, -0.905, 5.428], [-6.287, 1.815, 5.422], [-1.58, -0.904, 5.426], [-3.148, 1.816, 5.44], [-4.722, 4.537, 5.428], [-1.571, 2.727, 7.953], [-1.567, 4.54, 7.386], [-4.727, 4.53, 7.402], [-3.147, 1.813, 7.42], [-4.71, -0.903, 7.394], [0.005, 0.006, 7.92], [-6.282, 1.812, 7.392], [-1.58, -0.904, 7.396], [-6.288, -3.62, 7.389], [-4.721, 2.715, 7.982], [-3.146, 5.444, 7.933], [-6.283, -0.003, 7.953], [-3.15, -0.003, 8.009], [-4.718, -2.709, 7.962], [-3.156, 5.404, 9.808], [-4.721, 2.701, 9.927], [-3.168, 0.011, 9.919], [-6.309, 0.007, 9.852], [-6.318, 1.809, 10.552], [-4.72, -2.701, 9.872], [-6.277, -3.631, 10.498], [-1.511, -0.918, 10.716], [-7.822, 2.756, 9.798], [-4.728, 4.537, 10.5], [-1.588, 4.547, 10.498], [-3.118, 1.832, 10.605], [-1.56, 2.729, 9.87], [-4.752, -0.874, 10.878], [0.312, 0.467, 12.801], [-3.034, 4.298, 12.802], [-0.538, 3.09, 13.668], [-2.442, 1.263, 13.051], [-0.978, 5.973, 12.793], [-4.035, -3.096, 12.94], [-2.232, -1.303, 13.941], [-5.01, 2.098, 13.611], [-4.857, -0.584, 14.642], [-0.313, 0.325, 15.18], [-3.275, 3.724, 15.177], [-4.275, -3.387, 15.656], [-2.707, 1.234, 15.997], [-1.12, 5.778, 15.584], [-2.146, -1.59, 16.668], [-0.546, 3.1, 16.52], [-5.395, 2.053, 16.533], [0.02, 0.272, 17.729], [-4.82, -0.626, 17.48], [-3.236, 4.005, 17.715], [-4.248, -3.256, 18.58], [-2.676, 1.225, 18.731], [-1.034, 5.767, 18.516], [-2.206, -1.445, 19.444], [-0.625, 3.014, 19.321], [-5.23, 2.096, 19.501]]}, "structure_relaxed_in_r2scan": {"lattice_angstrom": [[-1.573, 8.172, 0.0], [-6.291, -5.448, 0.0], [-0.249, -3.472, 35.189]], "species": ["Pd", "Pd", "Pd", "Sc", "Sc", "Sc", "Pd", "Pd", "Pd", "Sc", "Sc", "N", "N", "N", "N", "N", "N", "Sc", "Ga", "Ga", "N", "Ga", "Ga", "Ga", "Ga", "Al", "N", "N", "N", "N", "N", "N", "N", "Al", "Al", "Al", "Al", "Al", "Al", "N", "N", "N", "N", "N", "N", "N", "Ga", "Ga", "Ga", "Ga", "Ga", "Ga", "Ga", "N", "N", "N", "N", "N", "N", "N", "Al", "Al", "Al", "Al", "Al", "Al", "Al", "N", "N", "N", "N", "N", "N", "N", "Ga", "Ga", "Ga", "Ga", "Ga", "Ga", "Ga", "N", "N", "N", "N", "N", "N", "N", "Al", "Al", "Al", "Al", "Al", "Al", "Al", "N", "N", "N", "N", "N", "N", "N", "Ga", "Ga", "Ga", "Ga", "Ga", "Ga", "Ga", "Al", "N", "N", "N", "N", "Al", "N", "N", "N", "Al", "Al", "Al", "Al", "Al", "N", "N", "N", "N", "Ga", "N", "Ga", "Sc", "N", "Ga", "Ga", "Ga", "N", "Sc", "Ga", "Ga", "Sc", "Pd", "Pd", "Pd", "Sc", "Sc", "Pd", "Pd", "Pd", "Sc", "Sc", "Sc", "Pd", "Pd", "Pd", "Sc", "Sc", "Sc", "Pd", "Pd", "Pd", "Sc", "Sc", "Sc"], "cartesian_positions_angstrom": [[-4.592, 2.812, -14.937], [-6.099, -1.773, -14.765], [-1.475, -0.708, -14.819], [-4.182, 0.265, -13.9], [-5.483, -4.597, -13.946], [-3.382, 3.81, -12.2], [-1.783, 1.804, -13.3], [-3.702, -2.511, -13.297], [-7.012, 0.663, -13.411], [-1.565, -0.806, -12.095], [-6.194, -1.859, -11.916], [-6.254, -0.188, -10.619], [-0.202, -0.02, -10.586], [-1.546, 2.817, -10.626], [-4.807, -2.737, -10.508], [-3.146, 5.504, -10.605], [-3.067, -0.072, -10.518], [-6.245, 1.818, -10.266], [-3.074, 1.782, -9.973], [-4.764, 4.605, -9.887], [-4.506, 2.868, -10.723], [-1.593, 4.594, -9.817], [-4.641, -0.909, -9.822], [-6.352, -3.709, -9.844], [-1.591, -0.94, -9.598], [-4.726, 2.71, -7.382], [-6.285, 1.82, -7.991], [-4.721, 4.551, -7.92], [-3.133, 1.813, -7.955], [-1.582, 4.548, -7.878], [-4.709, -0.901, -7.872], [-6.308, -3.646, -7.892], [-1.57, -0.926, -7.743], [-6.287, 0.034, -7.345], [-1.582, 2.717, -7.323], [-4.729, -2.724, -7.326], [-3.157, 5.414, -7.257], [-3.16, 0.026, -7.28], [-7.811, 2.712, -7.301], [-4.72, -2.726, -5.433], [-6.292, 0.004, -5.441], [-3.149, 0.01, -5.403], [-4.716, 2.722, -5.464], [0.013, -0.002, -5.414], [-1.574, 2.723, -5.432], [-3.151, 5.435, -5.39], [-6.292, -3.633, -4.757], [-1.564, 4.538, -4.754], [-4.724, -0.908, -4.759], [-6.278, 1.814, -4.759], [-1.569, -0.906, -4.755], [-3.151, 1.828, -4.755], [-4.729, 4.527, -4.754], [-6.291, -3.632, -2.798], [-1.573, 4.54, -2.798], [-4.718, -0.908, -2.798], [-6.291, 1.816, -2.798], [-1.573, -0.908, -2.798], [-3.145, 1.816, -2.798], [-4.718, 4.54, -2.798], [-4.718, -2.724, -2.226], [-6.291, 0.0, -2.226], [-3.145, 0.0, -2.226], [-4.718, 2.724, -2.226], [0.0, 0.0, -2.226], [-1.573, 2.724, -2.226], [-3.145, 5.448, -2.226], [-4.718, -2.724, -0.334], [-6.291, 0.0, -0.334], [-3.145, 0.0, -0.334], [-4.718, 2.724, -0.334], [0.0, 0.0, -0.334], [-1.573, 2.724, -0.334], [-3.145, 5.448, -0.334], [-6.291, -3.632, 0.334], [-1.573, 4.54, 0.334], [-4.718, -0.908, 0.334], [-6.291, 1.816, 0.334], [-1.573, -0.908, 0.334], [-3.145, 1.816, 0.334], [-4.718, 4.54, 0.334], [-6.291, -3.632, 2.3], [-1.573, 4.54, 2.3], [-4.718, -0.908, 2.3], [-6.291, 1.816, 2.3], [-1.573, -0.908, 2.3], [-3.145, 1.816, 2.3], [-4.718, 4.54, 2.3], [-4.718, -2.724, 2.872], [-6.291, 0.0, 2.872], [-3.145, 0.0, 2.872], [-4.718, 2.724, 2.872], [0.0, 0.0, 2.872], [-1.573, 2.724, 2.872], [-3.145, 5.448, 2.872], [-4.714, -2.723, 4.759], [-6.286, -0.001, 4.759], [-3.144, 0.005, 4.76], [-4.712, 2.723, 4.76], [0.003, 0.001, 4.764], [-1.575, 2.721, 4.761], [-3.147, 5.449, 4.764], [-6.288, -3.626, 5.425], [-1.569, 4.539, 5.422], [-4.711, -0.907, 5.432], [-6.283, 1.815, 5.425], [-1.576, -0.904, 5.43], [-3.145, 1.815, 5.444], [-4.721, 4.535, 5.434], [-1.568, 2.726, 7.966], [-1.566, 4.538, 7.374], [-4.725, 4.53, 7.395], [-3.145, 1.817, 7.41], [-4.708, -0.905, 7.385], [0.013, 0.006, 7.932], [-6.278, 1.815, 7.38], [-1.576, -0.901, 7.389], [-6.287, -3.62, 7.38], [-4.718, 2.716, 7.998], [-3.143, 5.443, 7.936], [-6.284, -0.001, 7.953], [-3.15, 0.002, 8.011], [-4.716, -2.713, 7.975], [-3.151, 5.406, 9.799], [-4.719, 2.706, 9.924], [-3.17, 0.016, 9.905], [-6.303, 0.006, 9.831], [-6.316, 1.804, 10.593], [-4.717, -2.7, 9.87], [-6.276, -3.63, 10.542], [-1.513, -0.917, 10.695], [-7.812, 2.753, 9.796], [-4.721, 4.544, 10.541], [-1.574, 4.55, 10.533], [-3.117, 1.837, 10.64], [-1.556, 2.728, 9.867], [-4.756, -0.869, 10.865], [0.286, 0.477, 12.808], [-3.051, 4.243, 12.752], [-0.539, 3.101, 13.667], [-2.473, 1.302, 13.082], [-1.053, 5.984, 12.774], [-4.033, -3.132, 12.952], [-2.254, -1.336, 13.938], [-5.056, 2.087, 13.618], [-4.85, -0.563, 14.602], [-0.389, 0.313, 15.156], [-3.343, 3.755, 15.141], [-4.334, -3.392, 15.679], [-2.764, 1.244, 15.966], [-1.137, 5.777, 15.604], [-2.203, -1.576, 16.661], [-0.59, 3.109, 16.511], [-5.45, 2.083, 16.531], [-0.058, 0.271, 17.712], [-4.852, -0.636, 17.457], [-3.248, 3.976, 17.699], [-4.265, -3.302, 18.54], [-2.717, 1.22, 18.68], [-1.075, 5.738, 18.486], [-2.213, -1.461, 19.421], [-0.636, 2.993, 19.312], [-5.278, 2.092, 19.4]]}}, {"contact_face": "(110)", "contact_strains_percent": [4.5, -6.4], "area_angstrom2": 60.0, "formula": "Al28Ga33N63Pd23Sc25", "electron_barrier_eV": 2.25, "hole_barrier_eV": 1.94, "interface_energy_J_per_m2": 0.23, "rough_electron_barrier_at_the_opposite_face_eV": 0.78, "k_mesh": [6, 2, 1], "largest_force_eV_per_angstrom": 0.037, "relaxation_settled": true, "thickest_mixed_layer_angstrom": 2.8, "contact_atoms": 48, "contact_atoms_over_3.6_angstrom_from_the_semiconductors": 28, "structure_from_the_learned_potential": {"lattice_angstrom": [[0.0, 5.448, 0.0], [-11.009, -2.724, 0.0], [3.868, 0.781, 37.176]], "species": ["Sc", "Sc", "Pd", "Sc", "Sc", "Pd", "Pd", "Pd", "Pd", "Pd", "Sc", "Sc", "Sc", "Sc", "N", "N", "N", "N", "N", "N", "N", "Sc", "Ga", "Ga", "Ga", "Ga", "Ga", "Ga", "N", "N", "N", "N", "N", "N", "N", "Al", "Al", "Al", "Al", "Al", "Al", "Al", "N", "N", "N", "N", "N", "N", "N", "Ga", "Ga", "Ga", "Ga", "Ga", "Ga", "Ga", "N", "N", "N", "N", "N", "N", "N", "Al", "Al", "Al", "Al", "Al", "Al", "Al", "N", "N", "N", "N", "N", "N", "N", "Ga", "Ga", "Ga", "Ga", "Ga", "Ga", "Ga", "N", "N", "N", "N", "N", "N", "N", "Al", "Al", "Al", "Al", "Al", "Al", "Al", "N", "N", "N", "N", "N", "N", "N", "Ga", "Ga", "Ga", "Ga", "Ga", "Ga", "Ga", "Al", "Al", "Al", "N", "N", "N", "N", "N", "N", "N", "Al", "Al", "Al", "Al", "Ga", "Ga", "N", "N", "N", "N", "Ga", "N", "Ga", "Sc", "N", "N", "Sc", "Ga", "Sc", "Sc", "Pd", "Pd", "Pd", "Pd", "Pd", "Ga", "Sc", "Sc", "Sc", "Pd", "Pd", "Sc", "Pd", "Pd", "Sc", "Pd", "Sc", "Pd", "Sc", "Pd", "Sc", "Pd", "Sc", "Pd", "Sc", "Pd", "Sc", "Pd", "Sc", "Pd"], "cartesian_positions_angstrom": [[-2.091, 2.272, -14.946], [-7.568, -1.756, -14.901], [-7.628, 0.994, -14.875], [-10.501, 1.704, -14.784], [-4.796, 0.406, -14.738], [-2.186, -0.471, -14.7], [-4.776, 3.116, -14.694], [-10.44, -1.014, -14.678], [-8.962, 2.735, -12.873], [-6.218, -0.655, -12.848], [-8.976, 0.01, -12.498], [-3.269, 3.642, -12.267], [-6.304, 2.067, -12.212], [-1.213, 0.84, -12.095], [-2.974, -0.105, -10.839], [-4.705, 2.642, -10.722], [-1.618, 2.604, -10.75], [-6.437, 0.224, -10.673], [-0.015, 0.029, -10.571], [-7.769, 2.797, -10.549], [-9.46, 0.04, -10.492], [-4.802, -0.828, -9.994], [-3.168, 1.704, -9.942], [-9.399, 1.892, -9.925], [-1.507, 4.418, -9.892], [-7.862, -0.848, -9.854], [-10.983, -0.884, -9.824], [-6.309, 1.87, -9.66], [-3.154, 1.782, -7.985], [-1.578, 4.502, -7.959], [-9.429, 1.844, -7.942], [-7.853, -0.886, -7.903], [-0.009, 1.821, -7.91], [-4.729, -0.909, -7.893], [-6.28, 1.826, -7.799], [-0.0, 5.439, -7.335], [-9.434, 0.03, -7.326], [-3.15, -0.023, -7.324], [-1.584, 2.701, -7.324], [-7.889, 2.752, -7.282], [-4.69, 2.737, -7.286], [-6.285, -0.016, -7.255], [-9.442, 0.007, -5.449], [-6.292, -0.001, -5.4], [-7.872, 2.732, -5.42], [-3.137, 0.0, -5.451], [-4.702, 2.721, -5.423], [-0.007, -0.002, -5.457], [-1.582, 2.72, -5.454], [-11.011, -0.909, -4.76], [-7.874, -0.9, -4.739], [-9.445, 1.818, -4.748], [-4.71, -0.907, -4.745], [-6.291, 1.824, -4.744], [-1.571, 4.536, -4.754], [-3.139, 1.808, -4.742], [-11.009, -0.908, -2.798], [-7.864, -0.908, -2.798], [-9.436, 1.816, -2.798], [-4.718, -0.908, -2.798], [-6.291, 1.816, -2.798], [-1.573, 4.54, -2.798], [-3.145, 1.816, -2.798], [-9.436, 0.0, -2.226], [-6.291, 0.0, -2.226], [-7.864, 2.724, -2.226], [-3.145, 0.0, -2.226], [-4.718, 2.724, -2.226], [0.0, 0.0, -2.226], [-1.573, 2.724, -2.226], [-9.436, 0.0, -0.334], [-6.291, 0.0, -0.334], [-7.864, 2.724, -0.334], [-3.145, 0.0, -0.334], [-4.718, 2.724, -0.334], [0.0, 0.0, -0.334], [-1.573, 2.724, -0.334], [-11.009, -0.908, 0.334], [-7.864, -0.908, 0.334], [-9.436, 1.816, 0.334], [-4.718, -0.908, 0.334], [-6.291, 1.816, 0.334], [-1.573, 4.54, 0.334], [-3.145, 1.816, 0.334], [-11.009, -0.908, 2.3], [-7.864, -0.908, 2.3], [-9.436, 1.816, 2.3], [-4.718, -0.908, 2.3], [-6.291, 1.816, 2.3], [-1.573, 4.54, 2.3], [-3.145, 1.816, 2.3], [-9.436, 0.0, 2.872], [-6.291, 0.0, 2.872], [-7.864, 2.724, 2.872], [-3.145, 0.0, 2.872], [-4.718, 2.724, 2.872], [0.0, 0.0, 2.872], [-1.573, 2.724, 2.872], [-9.444, 0.002, 4.763], [-6.29, -0.005, 4.767], [-7.872, 2.727, 4.765], [-3.144, 0.0, 4.762], [-4.709, 2.724, 4.77], [-0.007, 0.004, 4.783], [-1.571, 2.725, 4.781], [-11.005, -0.9, 5.443], [-7.874, -0.902, 5.417], [-9.44, 1.811, 5.427], [-4.708, -0.904, 5.422], [-6.293, 1.82, 5.398], [-1.583, 4.542, 5.438], [-3.14, 1.805, 5.433], [-3.152, -0.008, 8.033], [-7.856, 2.736, 7.919], [-9.421, 0.013, 8.021], [-7.877, -0.893, 7.38], [-3.139, 1.786, 7.409], [-1.593, 4.541, 7.417], [0.013, 1.831, 7.434], [-6.292, 1.818, 7.353], [-4.7, -0.904, 7.393], [-9.435, 1.808, 7.396], [-4.718, 2.716, 7.912], [-0.002, -0.006, 7.936], [-6.29, 0.001, 7.905], [-1.584, 2.721, 7.974], [-9.42, 1.935, 10.527], [-4.814, -0.994, 10.541], [-4.718, 2.711, 9.776], [-0.018, -0.046, 9.806], [-6.278, -0.035, 9.776], [-1.637, 2.727, 9.859], [-1.509, 4.499, 10.581], [-3.163, -0.015, 10.086], [-3.19, 1.9, 10.62], [-6.293, 1.784, 10.687], [-9.37, 0.056, 10.018], [-7.866, 2.766, 9.79], [-0.042, 1.776, 10.719], [-7.788, -0.938, 10.565], [-9.104, 0.353, 12.992], [-3.292, -0.158, 12.824], [-0.861, 3.745, 13.04], [-4.153, 2.53, 12.911], [-6.35, -0.727, 12.878], [-0.864, 1.04, 13.226], [-9.004, -2.365, 12.926], [-6.652, 2.175, 13.458], [-10.69, -3.149, 15.134], [-2.335, 2.604, 15.017], [-5.128, 0.732, 15.292], [-8.033, 1.389, 15.469], [-5.067, 3.512, 15.403], [-7.786, -1.317, 15.322], [-10.459, -0.419, 15.37], [-2.48, -0.126, 15.51], [-3.758, -1.062, 17.686], [-3.774, 1.681, 17.649], [-1.012, 1.093, 17.61], [-1.017, 3.796, 17.642], [-6.494, 2.412, 17.665], [-6.501, -0.295, 17.656], [-9.306, 0.482, 17.681], [-9.259, -2.237, 17.625], [-2.355, 2.775, 20.012], [-2.347, 0.097, 19.98], [-10.663, 2.133, 20.04], [-10.664, -0.604, 19.94], [-5.155, 0.692, 20.043], [-5.186, 3.385, 20.013], [-7.903, -1.332, 19.962], [-7.864, 1.398, 19.989]]}, "structure_relaxed_in_r2scan": {"lattice_angstrom": [[0.0, 5.448, 0.0], [-11.009, -2.724, 0.0], [3.932, 0.765, 37.186]], "species": ["Sc", "Sc", "Pd", "Sc", "Sc", "Pd", "Pd", "Pd", "Pd", "Pd", "Sc", "Sc", "Sc", "Sc", "N", "N", "N", "N", "N", "N", "N", "Sc", "Ga", "Ga", "Ga", "Ga", "Ga", "Ga", "N", "N", "N", "N", "N", "N", "N", "Al", "Al", "Al", "Al", "Al", "Al", "Al", "N", "N", "N", "N", "N", "N", "N", "Ga", "Ga", "Ga", "Ga", "Ga", "Ga", "Ga", "N", "N", "N", "N", "N", "N", "N", "Al", "Al", "Al", "Al", "Al", "Al", "Al", "N", "N", "N", "N", "N", "N", "N", "Ga", "Ga", "Ga", "Ga", "Ga", "Ga", "Ga", "N", "N", "N", "N", "N", "N", "N", "Al", "Al", "Al", "Al", "Al", "Al", "Al", "N", "N", "N", "N", "N", "N", "N", "Ga", "Ga", "Ga", "Ga", "Ga", "Ga", "Ga", "Al", "Al", "Al", "N", "N", "N", "N", "N", "N", "N", "Al", "Al", "Al", "Al", "Ga", "Ga", "N", "N", "N", "N", "Ga", "N", "Ga", "Sc", "N", "N", "Sc", "Ga", "Sc", "Sc", "Pd", "Pd", "Pd", "Pd", "Pd", "Ga", "Sc", "Sc", "Sc", "Pd", "Pd", "Sc", "Pd", "Pd", "Sc", "Pd", "Sc", "Pd", "Sc", "Pd", "Sc", "Pd", "Sc", "Pd", "Sc", "Pd", "Sc", "Pd", "Sc", "Pd"], "cartesian_positions_angstrom": [[-2.123, 2.358, -14.925], [-7.586, -1.704, -14.896], [-7.62, 1.038, -14.838], [-10.495, 1.716, -14.822], [-4.807, 0.392, -14.721], [-2.168, -0.383, -14.724], [-4.808, 3.11, -14.652], [-10.494, -1.004, -14.678], [-9.01, 2.743, -12.887], [-6.28, -0.604, -12.797], [-9.058, 0.03, -12.524], [-3.24, 3.628, -12.271], [-6.333, 2.129, -12.236], [-1.196, 0.832, -12.151], [-2.959, -0.119, -10.82], [-4.701, 2.621, -10.69], [-1.618, 2.608, -10.708], [-6.43, 0.217, -10.608], [-0.013, 0.031, -10.543], [-7.756, 2.801, -10.492], [-9.469, 0.043, -10.487], [-4.797, -0.838, -10.027], [-3.159, 1.69, -9.949], [-9.389, 1.898, -9.945], [-1.501, 4.42, -9.892], [-7.867, -0.84, -9.863], [-10.996, -0.884, -9.831], [-6.288, 1.866, -9.66], [-3.149, 1.779, -7.959], [-1.577, 4.503, -7.934], [-9.429, 1.84, -7.928], [-7.858, -0.883, -7.882], [-0.007, 1.822, -7.895], [-4.726, -0.911, -7.894], [-6.277, 1.829, -7.781], [0.003, 5.438, -7.344], [-9.433, 0.03, -7.331], [-3.15, -0.024, -7.329], [-1.583, 2.7, -7.327], [-7.886, 2.752, -7.296], [-4.688, 2.736, -7.295], [-6.284, -0.015, -7.271], [-9.441, 0.006, -5.435], [-6.288, -0.003, -5.396], [-7.869, 2.73, -5.412], [-3.138, -0.003, -5.438], [-4.7, 2.722, -5.414], [-0.006, -0.002, -5.446], [-1.58, 2.718, -5.44], [-11.01, -0.911, -4.765], [-7.872, -0.902, -4.748], [-9.443, 1.818, -4.755], [-4.709, -0.909, -4.75], [-6.289, 1.822, -4.754], [-1.57, 4.535, -4.76], [-3.139, 1.807, -4.748], [-11.009, -0.908, -2.798], [-7.864, -0.908, -2.798], [-9.436, 1.816, -2.798], [-4.718, -0.908, -2.798], [-6.291, 1.816, -2.798], [-1.573, 4.54, -2.798], [-3.145, 1.816, -2.798], [-9.436, 0.0, -2.226], [-6.291, 0.0, -2.226], [-7.864, 2.724, -2.226], [-3.145, 0.0, -2.226], [-4.718, 2.724, -2.226], [0.0, 0.0, -2.226], [-1.573, 2.724, -2.226], [-9.436, 0.0, -0.334], [-6.291, 0.0, -0.334], [-7.864, 2.724, -0.334], [-3.145, 0.0, -0.334], [-4.718, 2.724, -0.334], [0.0, 0.0, -0.334], [-1.573, 2.724, -0.334], [-11.009, -0.908, 0.334], [-7.864, -0.908, 0.334], [-9.436, 1.816, 0.334], [-4.718, -0.908, 0.334], [-6.291, 1.816, 0.334], [-1.573, 4.54, 0.334], [-3.145, 1.816, 0.334], [-11.009, -0.908, 2.3], [-7.864, -0.908, 2.3], [-9.436, 1.816, 2.3], [-4.718, -0.908, 2.3], [-6.291, 1.816, 2.3], [-1.573, 4.54, 2.3], [-3.145, 1.816, 2.3], [-9.436, 0.0, 2.872], [-6.291, 0.0, 2.872], [-7.864, 2.724, 2.872], [-3.145, 0.0, 2.872], [-4.718, 2.724, 2.872], [0.0, 0.0, 2.872], [-1.573, 2.724, 2.872], [-9.444, -0.002, 4.752], [-6.292, -0.009, 4.756], [-7.871, 2.723, 4.756], [-3.146, -0.003, 4.751], [-4.712, 2.721, 4.761], [-0.007, 0.001, 4.771], [-1.573, 2.722, 4.77], [-11.006, -0.904, 5.449], [-7.875, -0.905, 5.423], [-9.441, 1.806, 5.429], [-4.71, -0.907, 5.428], [-6.294, 1.813, 5.41], [-1.586, 4.54, 5.442], [-3.143, 1.8, 5.439], [-3.158, -0.012, 8.049], [-7.867, 2.728, 7.928], [-9.424, 0.008, 8.031], [-7.88, -0.901, 7.372], [-3.148, 1.784, 7.398], [-1.598, 4.539, 7.403], [0.008, 1.825, 7.42], [-6.297, 1.81, 7.352], [-4.706, -0.907, 7.381], [-9.441, 1.802, 7.382], [-4.724, 2.717, 7.928], [-0.006, -0.014, 7.945], [-6.294, -0.012, 7.929], [-1.592, 2.719, 7.974], [-9.427, 1.913, 10.58], [-4.806, -0.998, 10.622], [-4.728, 2.715, 9.775], [-0.016, -0.063, 9.798], [-6.284, -0.056, 9.786], [-1.639, 2.726, 9.843], [-1.52, 4.498, 10.6], [-3.16, -0.009, 10.043], [-3.197, 1.896, 10.621], [-6.305, 1.775, 10.664], [-9.387, 0.037, 9.99], [-7.878, 2.752, 9.782], [-0.064, 1.754, 10.707], [-7.804, -0.954, 10.598], [-9.13, 0.324, 13.031], [-3.273, -0.123, 12.852], [-0.854, 3.852, 13.04], [-4.144, 2.565, 12.904], [-6.363, -0.68, 12.903], [-0.751, 1.136, 13.249], [-8.904, -2.388, 12.884], [-6.609, 2.19, 13.448], [-10.653, -3.078, 15.121], [-2.324, 2.628, 14.956], [-5.101, 0.776, 15.318], [-8.01, 1.406, 15.439], [-5.038, 3.564, 15.392], [-7.766, -1.295, 15.336], [-10.445, -0.337, 15.425], [-2.436, -0.1, 15.505], [-3.709, -1.039, 17.677], [-3.754, 1.705, 17.665], [-0.993, 1.166, 17.606], [-0.955, 3.874, 17.692], [-6.46, 2.472, 17.689], [-6.452, -0.245, 17.656], [-9.253, 0.508, 17.705], [-9.239, -2.213, 17.652], [-2.338, 2.815, 20.038], [-2.29, 0.132, 19.984], [-10.618, 2.152, 20.042], [-10.674, -0.594, 20.002], [-5.094, 0.704, 20.045], [-5.161, 3.406, 20.036], [-7.878, -1.268, 20.001], [-7.798, 1.467, 19.976]]}}], "notes_on_the_results": {"notes": ["in all of its cells the two crystals have mixed, so the interface isn't abrupt: the barrier there is that of the mixed layer found, and not of the contact's own crystal and face, and the interface energy includes the heat of that reaction, as far as this thin cell and short search let it go", "the search could add or remove atoms at the chemical potentials given, as if from a reservoir, and the interface energy includes what that gained; had the two crystals been their only source, with pure elements left over or the alloy's proportions shifted, the same cells would give 0.75 J/m², or less if those elements reacted in turn"]}, "run_times": ["structure search with the learned potential PET-MAD, 3 runs (163 to 172 atoms): 488 to 962 s each on 16 vCPUs (AMD EPYC, Intel Xeon).", "r²SCAN relaxation in our DFT code, 3 runs (163 to 172 atoms): 184 to 710 s each on 16 vCPUs (AMD EPYC).", "r²SCAN single point in our DFT code (165 atoms): 838 s on 16 vCPUs (AMD EPYC).", "r²SCAN single point in our DFT code, 2 runs (163 to 172 atoms): 253 to 261 s each on 16 vCPUs (AMD EPYC)."]}